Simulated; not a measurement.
{"film": "CoAl", "face": "CoAl(110)", "precursor": "CoCp(CO)2", "co_reactants": ["AlH(CH3)2"], "abbreviations": {"CpH": "cyclopentadiene, C5H6", "Cp": "cyclopentadienyl, C5H5"}, "about": "A calculated cycle of thermal atomic layer deposition (ALD), in growth on one face of the film itself, so it says nothing of nucleation on another material. Its values are calculated, and use a measurement only where they say so. The precursor and the process may never have been tried, and volatility wasn't calculated. * marks an adsorbed species, (g) a gas and (s) a solid. Formulas show which atoms are joined, and no multiple bonds.", "caveat": "In rev-vdW-DF2's tests of this slab with Cl, CO and an adatom, a finer k-mesh than the energies' moved an energy of adsorption by up to 0.02 eV (0.8%), a wider cell (where the site was the same) by 0.006 eV (0.3%), and more held layers by 0.04 eV (1.9%), where the percentages are of those energies' mean size. The clean slab has no moment in rev-vdW-DF2, but r²SCAN+rVV10 has a magnetic state that is 41 meV an atom lower, which isn't used.", "series": ["Thermal ALD on CoAl(110) with AlH(CH3)2, in which the metal's precursor changes", "Thermal ALD on CoAl(110) from CoCp(CO)2, in which the co-reactant changes", "Thermal ALD from CoCp(CO)2 and AlH(CH3)2, in which the film or its face changes"], "conditions": "CoCp(CO)2 at 10 Pa for 2 s, then AlH(CH3)2 at 100 Pa for 10 s, each followed by 5 s in vacuum. Single AlH(CH3)2 units are in equilibrium with larger molecules, which are taken to land as such units with no barrier.", "method": {"slab": "The slab was cut from the crystal at rev-vdW-DF2's lattice (a = 2.839 Å), and is 6.2 Å thick, with its lowest 50% of atoms held and Al and Co outermost. It's the face that NiAl and RhAl have lowest in rev-vdW-DF2, and its surface energy is 5% above that of CoAl's own lowest, (210), at the middle of the film's range of chemical potentials.", "dft": "Plane-wave PAW DFT in our DFT code. Each adsorbed fragment and each step was calculated alone on a slab about 11 to 14 Å wide. Learned potentials proposed poses and paths, and rev-vdW-DF2 gave the structures and the adsorbates' harmonic vibrations. r²SCAN+rVV10, optB88-vdW and RPBE are single points on those. optB88-vdW is close kin to rev-vdW-DF2, so their agreement shows little. RPBE has no dispersion, and can leave a molecule unbound on those structures, which acts as a false barrier to its landing, so its kinetics means little for bulky precursors. r²SCAN+rVV10 would make this slab a magnet, so for states with a moment it ran without spin, and rev-vdW-DF2's change with spin was added. ", "network": "The steps were listed by rule: the loss of each ligand, the scissions of small fragments, chosen transfers of H and of ligands, and the ways to volatile products. A step outside that list may be faster. A metal complex or silane that any of our cycles doses is taken only in the pose in which it lands, even where a step makes it on the face. Some have a form that is lower by 0.2 to about 2 eV, so such a step can be far too slow. A larger ligand breaks down only by the one or two routes that a rough search with the learned potential PET-MAD found easiest, and takes H in one order. That choice matters: for one Ru precursor, adding other cycles' carbon fragments cut the growth 7 to 600 times, and the precursor's own deposition thousands of times. The co-reactant by itself runs on all this cycle's steps, which depend on the precursor's ligands, so its own deposit, and whether growth counts as self-limited, can differ greatly between cycles on one face.", "rates": "Harmonic transition-state theory, on the adsorbates' own modes less a saddle's lowest, with those under 50 cm⁻¹ raised to that, and ideal gases with their full entropy. There's no tunnelling, and equivalent paths count once. Diffusion and a molecule's landing in its adsorbed state are assumed to have no barrier. An atom joins or leaves a solid, with no barrier, as a bare adatom. On a flat face a lone one usually lies well above the solid, so the last ligand may leave more easily at a real step or island. A metal atom can also do so with one of the face's O, as at a kink, and in a further run with one halogen. Either can give etching, which may or may not be real. Where DFT's layers of a compound film's own elements, or of Al or Zn, gather into islands, atoms also pass straight between those and the solids, which can speed etching as well as growth, though a step's values are a lone adatom's. Other atoms first have to leave theirs.", "simulation": "Our own mean-field rate equations, with 15 sites a nm² and nothing fitted to measurements, ran from the clean face for up to 100 cycles. Residues can go on building up for thousands, so even a growth that isn't marked as still changing may later fall, or stop. By-products never return, one with a metal, Si or B but no C or H leaves no faster than its vapour pressure in that functional allows (where it isn't also a reactant, and the calculated solids and 100 Pa of O2 can make it up; RPBE's is often many powers of ten above the others', and can give false etching), and the face keeps its structure. In a cycle, residues stay on top and block the face, and a solid that their chemical potentials favour is only noted. The precursor was also run by itself, on the steps that all its cycles on this face share, and once more with its metal's carbides, nitrides, oxides and phosphides free to grow and one atomic layer of the film within reach. Any carbon of its own can also become graphite, with no barrier, in a third such run, and in no other. In those three its own O, and its N except on a nitride, are crowded as its other fragments are. No other solid has a surface of its own, so the model can miss the growth of an oxide that ends a real window. The cycles ended sooner only where they repeated exactly, or were very slow to integrate. Any others are marked as still changing if their deposit varied by over 5% plus 0.005 atoms a nm² in the last 30, unless they swing. A swing's mean can depend on the time steps. The metal and each calculated compound of the film's two elements can grow, with no barrier to nucleation or to mixing, though a bare metal atom reaches a compound only through its pure solid, and one atomic layer of the earlier film can react in each cycle, or in the whole of a reactant's run by itself. Many windows rest on that depth. Bare foreign adatoms that are under 1e-20 a site name no solid, unless the face also holds islands of them, or bare carbon chains.", "crowding": "A fragment's binding weakens as in DFT's layers of it, or of one with the same two or more atoms other than H, and steeply beyond the densest, which a small cell can make too sharp for a large ligand. Any other, and NH3, is raised by the layer's spreading pressure times its van der Waals footprint, and if it's volatile by at most its binding. Any attraction in DFT's layers is left out, unless single atoms gather into islands. A gas with a calculated vapour pressure counts as volatile above 1e-4 Pa, a sharp switch that can itself start or stop the growth. Only this cycle's own layers lend their curves, so another cycle on this face may crowd the same fragment differently. A molecule that may lie on top of the layer takes almost no room, so one that evaporates slowly can pile up past a layer. A metal complex's saddle is raised as its reactants are, and any other by the mean of its two sides. There are no hydrogen bonds between unlike species, so NH3 and H2O are hindered too much. In 5678 of our rev-vdW-DF2 calculations of a fragment or a saddle in a layer of another, made after this rule was chosen, the mean rise was 0.52 eV, and 0.80 eV by this rule, whose mean error was 0.50 eV (77% of the rises' mean size). 40% of those layers were of O, CO, Cl or F, and 75% on pure metals. A full layer can jam, since a step's products need their whole size in it, which can give a false lack of growth. Growth can be very sensitive to those sizes: making one residue 7% smaller cut one cycle's a hundredfold, and giving fragments that differ only in H their own sizes, in place of one, moved some onsets by over 200 K, in several functionals alike. The model also assumes that H crowds only H, that bare metal atoms crowd only each other, that a co-reactant's own O, N, halogen, Si, B, Al or Zn species crowd only each other (but for O beside a halide or oxide precursor), and that all the rest crowd each other. In DFT's layers those groups do crowd each other. The assumption stands in for a real layer's defects and for reactions on top of it, so the groups' amounts can add up to more than a real face holds. One further run has a single group. Where a layer was calculated in two cells, and its lone fragment binds more strongly in the wider one than in the narrower, that gain counts as part of the crowding here, also for the fragments that take its curve, and so isn't in the printed steps."}, "checks_against_measurements": ["This model missed our pass mark against published processes (70% of each outcome right, and temperatures within 50 K, better than guessing their median and 75% in order). So did an earlier version, whose cases guided its changes. It ran at its own doses, on flat faces, and is fitted to no case, but wasn't built blind to any. Growth counted, self-limited or not, at any temperature that the paper tried, unless one foreign solid stayed favoured. The figures are rev-vdW-DF2's. Its new cases are too few for a pass. Of 6 processes that grew the metal, it grew it in 3, but all of those are just old cases with one more dose. In 6 that grew an oxide or a nitride, it grew no metal, but nothing else either. For 7 precursors, its temperatures of decomposition were a mean 219 K from the published ones (42% of the absolute temperature; +162 K with its sign), or 120 K (23%; +40 K) if their carbon can become graphite, against 85 K for guessing their median. Many of the published ones are only upper bounds, and one is disputed. On the old cases, which are no test of the changes, it grew the metal in 19 of the 24 that did (RPBE in 4, and rev-vdW-DF2 in 2 if every adsorbate crowds every other), and wrongly in 3 of the 11 that didn't. It was off by 78 K (16%; +58 K) in 18 lowest reported temperatures of growth, against 47 K for guessing, and by 267 K (50%; +255 K) in 8 of decomposition, or 126 K (24%; +37 K) with graphite, against 86 K. Temperatures outside 50 to 650 °C count as those ends, and without graphite 9 of the 15 precursors didn't decompose below 650 °C. Most of the processes that grew the metal burn the ligands of Ru, Rh or Ir, and none confirms the model's growth from a chloride, or of a silicide or an aluminide.", "Against the tabulated enthalpies of 26 whole reactions of 12 precursors (halides, carbonyls and RuO₄), for each molecule of precursor, the mean absolute error was 1.57 eV (47% of the mean size) in rev-vdW-DF2, 1.59 (47%) in r²SCAN+rVV10, 1.94 (57%) in optB88-vdW and 1.76 (52%) in RPBE. Every one was too far uphill in every method, so the methods' spread doesn't show this error. VASP repeated three of them in all but RPBE, and was a further 0.05 to 0.36 eV uphill (2% to 13% of the error). In rev-vdW-DF2, 93 differences between them of over 0.3 eV (5.1 on average) were 15% off, and 95% had the right sign. So rev-vdW-DF2 missed our pass mark (0.5 eV and 15%). For 3 that burn two precursors' ligands, the mean absolute error was 5.53 eV (8.9% of the mean size) in rev-vdW-DF2, 4.46 (7.1%) in r²SCAN+rVV10, 5.67 (9.1%) in optB88-vdW and 4.88 (7.8%) in RPBE. So rev-vdW-DF2 missed our pass mark (the same).", "Against 15 barriers of small molecules on Ru, Rh, Ir and NiAl, derived from measurements (three are those of functionals that match molecular beams, one of them RPBE), the mean absolute error was 0.41 eV (46% of the mean size) in rev-vdW-DF2, 0.50 (55%) in r²SCAN+rVV10, 0.35 (39%) in optB88-vdW and 0.16 (18%) in RPBE. On average rev-vdW-DF2 put the 7 from the gas 0.56 eV (77%) too low, the 5 splittings on the surface 0.29 eV (31%) too low and the 3 recombinations 0.28 eV (22%) too high. In rev-vdW-DF2, 29 differences between them of over 0.2 eV (0.87 on average) were 58% off, and 86% had the right sign. So rev-vdW-DF2 missed our pass mark (0.2 eV and 25%, with differences under 50% off and 85% right in sign). RPBE met it. Trends between faces are barely tested. No measured case had a halogen, a precursor or a large ligand, or was on Mo or a silicide.", "Against 9 binding energies of H, O and small molecules on Ru, Rh and Ir, derived from measurements, the mean absolute error was 0.33 eV (29% of the mean size) in rev-vdW-DF2, 0.49 (43%) in r²SCAN+rVV10, 0.33 (29%) in optB88-vdW and 0.29 (25%) in RPBE. In rev-vdW-DF2, all of them were too strong. RPBE's error is mostly that of NH₃ and two alkanes, which it binds too weakly or not at all. In rev-vdW-DF2, 7 differences between them of over 0.2 eV (0.61 on average) were 25% off, and 100% had the right sign. So rev-vdW-DF2 missed our pass mark (0.2 eV and 25%, with differences under 50% off and 85% right in sign). Trends between faces are barely tested. No measured case had a halogen, a precursor or a large ligand, or was on Mo or a compound."], "this_network": {"fragments": 77, "steps": {"with a saddle": 103, "with no saddle on their lowest proposed path": 6, "with an estimated top": 2}, "layers": 15}, "how_steps_are_given": "Each functional's list is the reaction energy and the barrier (electronic, in eV), and log10 of the rate constant per second at 200, 300 and 400 °C. All are for the bare face, and count from reactants that lie apart, so crowding changes them. A rate is the constant times each reactant's coverage, and a landing's is for one site at its dose's pressure. The bonds and the prefactor are rev-vdW-DF2's, and the prefactor goes with the electronic barrier at 300 °C. The lists of fastest steps rank only scissions, chosen transfers and desorption, and not additions or most other reverse steps, which may be faster.", "cycle": {"simulation": "rev-vdW-DF2's at 400 °C", "outcome": "no growth of CoAl, with solid C favoured", "route": "A closed route for one unit of film, which doesn't run at any useful rate. It's pieced together from the commonest steps in any of that simulation's cycles, with a preference for taking up a co-reactant and for ordinary by-products.", "net": {"reaction": "CoCp(CO)2(g) + 2 AlH(CH3)2(g) → CoAl(s) + AlCp(g) + 1/2 C2H4(g) + 2 CO(g) + 3 CH4(g)", "electronic energy, and free energy at 200, 300 and 400 °C with each gas at 1 bar, in eV": {"rev-vdW-DF2": [-1.14, -2.71, -3.06, -3.38], "r²SCAN+rVV10": [-1.01, -2.59, -2.93, -3.26], "optB88-vdW": [-1.0, -2.57, -2.92, -3.24], "RPBE": [-1.33, -2.9, -3.24, -3.57]}, "agreement": "The functionals agree on the sign at 300 °C, where they differ by up to 0.32 eV, or 11% of its mean size.", "by_other_methods": {"about": "Enthalpy at 298 K, partly from measurement. The gases and the solid's free atoms are in each method, in Gaussians, with rev-vdW-DF2's vibrations. The atoms condense by their elements' measured enthalpies of sublimation (CRC Handbook, 2000), and a compound forms from its elements in rev-vdW-DF2. It has no spin–orbit coupling, whose lowering of a heavy atom would put deposition further downhill. No rate or simulation uses it. Against the tabulated enthalpies of 12 reductions of gaseous halides and oxides by H₂, the mean absolute error was 0.46 eV (20% of the mean size) in ωB97M-V, 0.55 (23%) in ωB97M(2) and 0.35 (15%) in CCSD(T). So ωB97M-V missed our pass mark (0.5 eV and 15%). On the 26 reactions by which the slabs' methods were checked, the mean absolute error was 0.72 eV (21% of the mean size) in ωB97M-V, 0.85 (25%) in ωB97M(2) and 0.32 (9.4%) in CCSD(T). On the 3 that burn ligands, the mean absolute error was 1.68 eV (2.7% of the mean size) in ωB97M-V, 1.68 (2.7%) in ωB97M(2) and 0.32 (2.1%) in CCSD(T) (on the 1 that gave a value). No scored case had Rh or Ir. The double hybrid ωB97M(2) can break down on Ni and Co complexes: it gives 4.0 eV for Ni(CO)4 → Ni + 4 CO, over twice CCSD(T)'s 1.9. No scored case had Co.", "enthalpy_at_25_°C_eV": {"ωB97M-V": -2.7, "ωB97M(2)": 0.3}}}, "doses": [{"dose": "CoCp(CO)2", "sum": "2/7 Co2Al9(s) + CoCp(CO)2(g) → 11/7 CoAl(s) + Al(Cp)* + 2 CO(g)", "steps": [{"step": "CoCp(CO)2(g) → CoCp(CO)2*", "rev-vdW-DF2": [-2.89, 0.0, 3.8, 3.7, 3.7], "r²SCAN+rVV10": [-3.22, 0.0, 3.8, 3.7, 3.7], "optB88-vdW": [-2.83, 0.0, 3.8, 3.7, 3.7], "RPBE": [-1.26, 0.0, 3.8, 3.7, 3.7]}, {"step": "CoCp(CO)2* → CoCp(CO)* + CO*", "rev-vdW-DF2": [-0.75, 0.03, 11.9, 11.9, 12.0], "r²SCAN+rVV10": [-0.96, 0.0, 12.3, 12.2, 12.2], "optB88-vdW": [-0.72, 0.02, 12.0, 12.0, 12.1], "RPBE": [-0.81, 0.04, 11.8, 11.9, 11.9], "bonds_at_the_saddle": "Co–C 2.32 Å", "log10_prefactor": 12.2}, {"step": "CoCp(CO)* → Co(Cp)* + CO*", "rev-vdW-DF2": [-0.31, 0.22, 11.0, 11.5, 11.8], "r²SCAN+rVV10": [-0.21, 0.28, 10.3, 10.9, 11.3], "optB88-vdW": [-0.36, 0.17, 11.5, 11.8, 12.1], "RPBE": [-0.76, 0.0, 13.0, 13.1, 13.1], "bonds_at_the_saddle": "Co–C 2.48 Å", "log10_prefactor": 13.4}, {"step": "Co(Cp)* → Co* + (Cp)*", "note": "Its top is the highest of several saddles.", "rev-vdW-DF2": [0.71, 1.34, -1.1, 1.3, 2.9], "r²SCAN+rVV10": [-2.6, 0.0, 1.8], "optB88-vdW": [0.83, 1.39, -1.6, 0.9, 2.6], "RPBE": [1.63, -4.1, -1.2, 0.8], "bonds_at_the_saddle": "Co–C 2.05 Å", "log10_prefactor": 13.1}, {"step": "1/7 Co2Al9(s) → 2/7 CoAl(s) + Al*", "times": "2", "reaction_energy_eV": {"rev-vdW-DF2": -0.38, "r²SCAN+rVV10": -0.4, "optB88-vdW": -0.4, "RPBE": -0.17}}, {"step": "Al* + (Cp)* → Al(Cp)*", "rev-vdW-DF2": [-0.36, 0.61, 7.0, 8.1, 8.9], "r²SCAN+rVV10": [-0.35, 0.75, 5.6, 7.0, 7.9], "optB88-vdW": [-0.53, 0.49, 8.3, 9.2, 9.8], "RPBE": [-1.15, 0.39, 9.3, 10.1, 10.6], "bonds_at_the_saddle": "Al–C 2.56 Å", "log10_prefactor": 13.5}, {"step": "CO* → CO(g)", "times": "2", "rev-vdW-DF2": [2.3, 2.3, -7.9, -3.8, -0.9], "r²SCAN+rVV10": [2.53, 2.53, -10.3, -5.8, -2.6], "optB88-vdW": [2.23, 2.23, -7.1, -3.2, -0.4], "RPBE": [1.9, 1.9, -3.6, -0.3, 2.1], "log10_prefactor": 16.4}, {"step": "Co* → Co(s)", "note": "r²SCAN+rVV10's energy is left out, since the adatom's borrowed change with spin wouldn't cancel against the solid's own. That functional's simulation still uses it.", "reaction_energy_eV": {"rev-vdW-DF2": -0.96, "optB88-vdW": -0.91, "RPBE": -0.7}}, {"step": "Co(s) + Al* → CoAl(s)", "reaction_energy_eV": {"rev-vdW-DF2": -0.65, "r²SCAN+rVV10": -0.53, "optB88-vdW": -0.62, "RPBE": -0.77}}]}, {"dose": "AlH(CH3)2", "sum": "4/7 CoAl(s) + Al(Cp)* + 2 AlH(CH3)2(g) → 2/7 Co2Al9(s) + AlCp(g) + 1/2 C2H4(g) + 3 CH4(g)", "steps": [{"step": "Al(Cp)* → AlCp(g)", "rev-vdW-DF2": [3.0, 3.0, -14.8, -9.4, -5.7], "r²SCAN+rVV10": [3.49, 3.49, -20.1, -13.8, -9.4], "optB88-vdW": [2.94, 2.94, -14.2, -8.9, -5.3], "RPBE": [2.31, 2.31, -7.5, -3.4, -0.5], "log10_prefactor": 17.0}, {"step": "AlH(CH3)2(g) → AlH(CH3)2*", "times": "2", "rev-vdW-DF2": [-2.56, 0.0, 3.7, 4.8, 4.9], "r²SCAN+rVV10": [-2.85, 0.0, 2.7, 4.1, 4.8], "optB88-vdW": [-2.49, 0.0, 3.6, 4.7, 4.9], "RPBE": [-1.82, 0.0, 4.6, 5.0, 4.9]}, {"step": "AlH(CH3)2* → Al(CH3)2* + H*", "times": "2", "rev-vdW-DF2": [-0.03, 0.03, 13.0, 13.1, 13.1], "r²SCAN+rVV10": [0.01, 0.04, 13.0, 13.1, 13.1], "optB88-vdW": [-0.01, 0.04, 13.0, 13.1, 13.1], "RPBE": [-0.04, 0.02, 13.0, 13.1, 13.1], "bonds_at_the_saddle": "Al–H 2.33 Å", "log10_prefactor": 13.3}, {"step": "Al(CH3)2* → Al(CH3)* + CH3*", "times": "2", "note": "Its lowest proposed path had no saddle. Any further barrier is the height of a pose on that path over the lowest one.", "rev-vdW-DF2": [-0.71, 0.0, 13.0, 12.8, 12.6], "r²SCAN+rVV10": [-0.95, 0.0, 13.0, 13.1, 13.1], "optB88-vdW": [-0.56, 0.0, 12.2, 12.0, 11.9], "RPBE": [-0.51, 0.0, 11.5, 11.5, 11.5], "log10_prefactor": 12.8}, {"step": "Al(CH3)* → Al* + CH3*", "times": "2", "rev-vdW-DF2": [0.53, 1.29, -1.5, 0.8, 2.4], "r²SCAN+rVV10": [0.5, 1.38, -2.5, 0.0, 1.7], "optB88-vdW": [0.64, 1.37, -2.4, 0.1, 1.8], "RPBE": [0.96, 1.66, -5.5, -2.5, -0.4], "bonds_at_the_saddle": "Al–C 2.38 Å", "log10_prefactor": 12.1}, {"step": "CH3* → CH2* + H*", "rev-vdW-DF2": [-0.11, 0.39, 9.9, 10.5, 10.9], "r²SCAN+rVV10": [-0.19, 0.43, 9.5, 10.2, 10.6], "optB88-vdW": [-0.01, 0.43, 9.4, 10.1, 10.6], "RPBE": [-0.02, 0.44, 9.4, 10.1, 10.5], "bonds_at_the_saddle": "C–H 1.72 Å", "log10_prefactor": 13.9}, {"step": "2 CH2* → C2H4*", "times": "1/2", "rev-vdW-DF2": [-0.62, 0.65, 3.8, 5.2, 6.2], "r²SCAN+rVV10": [-0.45, 0.92, 0.9, 2.8, 4.2], "optB88-vdW": [-0.73, 0.53, 5.1, 6.3, 7.1], "RPBE": [-0.71, 0.49, 5.5, 6.6, 7.4], "bonds_at_the_saddle": "C–C 1.98 Å", "log10_prefactor": 10.9}, {"step": "C2H4* → C2H4(g)", "times": "1/2", "rev-vdW-DF2": [1.4, 1.4, 2.4, 5.0, 6.7], "r²SCAN+rVV10": [1.69, 1.69, -0.7, 2.4, 4.5], "optB88-vdW": [1.25, 1.25, 4.0, 6.3, 7.8], "RPBE": [0.61, 0.61, 10.8, 11.9, 12.6], "log10_prefactor": 17.2}, {"step": "CH3* + H* → CH4*", "times": "3", "rev-vdW-DF2": [0.46, 1.06, 2.0, 4.1, 5.6], "r²SCAN+rVV10": [0.7, 1.21, 0.3, 2.7, 4.4], "optB88-vdW": [0.29, 1.0, 2.6, 4.6, 6.0], "RPBE": [-0.03, 0.9, 3.7, 5.5, 6.7], "bonds_at_the_saddle": "C–H 1.51 Å", "log10_prefactor": 13.4}, {"step": "CH4* → CH4(g)", "times": "3", "rev-vdW-DF2": [0.12, 0.12, 11.6, 11.6, 11.6], "r²SCAN+rVV10": [0.13, 0.13, 11.5, 11.5, 11.5], "optB88-vdW": [0.15, 0.15, 11.2, 11.3, 11.3], "RPBE": [-0.05, 0.0, 13.0, 13.1, 12.8], "log10_prefactor": 12.6}, {"step": "2/7 CoAl(s) + Al* → 1/7 Co2Al9(s)", "times": "2", "reaction_energy_eV": {"rev-vdW-DF2": 0.38, "r²SCAN+rVV10": 0.4, "optB88-vdW": 0.4, "RPBE": 0.17}}]}]}, "competing_reactions": {"fastest_steps_of_each_reactant_and_ligand": {"CoCp(CO)2*": [{"step": "CoCp(CO)2* → Co(cyclo[CCHCHCHCH])(CO)2* + H*", "rev-vdW-DF2": [-0.42, 0.25, 12.1, 12.2, 12.3], "r²SCAN+rVV10": [-0.61, 0.08, 13.0, 13.1, 13.1], "optB88-vdW": [-0.24, 0.45, 10.0, 10.4, 10.8], "RPBE": [-0.07, 0.6, 8.3, 9.1, 9.6], "bonds_at_the_saddle": "C–H 1.53 Å", "log10_prefactor": 14.4}, {"step": "CoCp(CO)2* → CoCp(CO)* + CO*", "values": "as above"}, {"step": "CoCp(CO)2* → Co(CO)2* + (Cp)*", "note": "Its top is the highest of several saddles. In DFT further bonds parted beyond its top.", "rev-vdW-DF2": [0.04, 0.75, 5.2, 6.5, 7.4], "r²SCAN+rVV10": [0.0, 0.72, 5.6, 6.8, 7.6], "optB88-vdW": [0.19, 4.2, 5.7, 6.7], "RPBE": [0.23, 2.8, 4.5, 5.7], "bonds_at_the_saddle": "Co–C 4.26 Å", "log10_prefactor": 13.1}, {"step": "CoCp(CO)2* → CoCp(CO)2(g)", "rev-vdW-DF2": [2.89, 2.89, -11.8, -6.5, -2.9], "r²SCAN+rVV10": [3.22, 3.22, -15.3, -9.4, -5.3], "optB88-vdW": [2.83, 2.83, -11.1, -6.0, -2.4], "RPBE": [1.26, 1.26, 5.6, 7.8, 9.3], "log10_prefactor": 18.9}], "AlH(CH3)2*": [{"step": "AlH(CH3)2* → Al(CH3)2* + H*", "values": "as above"}, {"step": "AlH(CH3)2* → AlH(CH3)* + CH3*", "note": "Its lowest proposed path had no saddle. Any further barrier is the height of a pose on that path over the lowest one.", "rev-vdW-DF2": [-0.62, 0.0, 13.0, 13.1, 13.0], "r²SCAN+rVV10": [0.0, 13.0, 13.1, 13.1], "optB88-vdW": [-0.47, 0.0, 12.2, 12.2, 12.2], "RPBE": [-0.44, 0.06, 11.5, 11.6, 11.7], "log10_prefactor": 13.1}, {"step": "AlH(CH3)2* → AlH(CH3)2(g)", "rev-vdW-DF2": [2.56, 2.56, -9.7, -5.1, -1.9], "r²SCAN+rVV10": [2.85, 2.85, -12.9, -7.7, -4.2], "optB88-vdW": [2.49, 2.49, -9.0, -4.5, -1.4], "RPBE": [1.82, 1.82, -1.8, 1.4, 3.6], "log10_prefactor": 17.3}], "(Cp)*": [{"step": "(Cp)* → cyclo[CCHCHCHCH]* + H*", "rev-vdW-DF2": [0.2, 0.78, 6.6, 7.9, 8.8], "r²SCAN+rVV10": [0.3, 0.87, 5.7, 7.1, 8.1], "optB88-vdW": [0.15, 0.74, 7.0, 8.2, 9.1], "RPBE": [0.2, 0.66, 7.9, 8.9, 9.7], "bonds_at_the_saddle": "C–H 1.69 Å", "log10_prefactor": 14.7}], "CO*": [{"step": "CO* → CO(g)", "values": "as above"}, {"step": "CO* → C* + O*", "rev-vdW-DF2": [0.25, 1.95, -8.1, -4.6, -2.2], "r²SCAN+rVV10": [0.12, 2.02, -9.0, -5.3, -2.8], "optB88-vdW": [0.19, 1.94, -8.1, -4.6, -2.2], "RPBE": [0.82, 2.34, -12.3, -8.1, -5.1], "bonds_at_the_saddle": "C–O 1.75 Å", "log10_prefactor": 12.5}], "CH3*": [{"step": "CH3* → CH2* + H*", "values": "as above"}, {"step": "CH3* → CH3(g)", "rev-vdW-DF2": [2.3, 2.3, -7.2, -3.0, -0.2], "r²SCAN+rVV10": [2.32, 2.32, -7.3, -3.2, -0.3], "optB88-vdW": [2.18, 2.18, -5.8, -1.9, 0.8], "RPBE": [1.69, 1.69, -0.7, 2.3, 4.4], "log10_prefactor": 17.2}]}, "the_precursor_alone": {"about": "One dose and purge of the precursor on the clean face at 400 °C, in rev-vdW-DF2's simulation.", "gases_given_off_less_taken_up_per_nm2": {"CO(g)": 8.9, "H2(g)": 6.6, "CoCp(CO)2(g)": -4.4}, "left_on_each_nm2": {"CCHCHCC*": 4.4, "Co*": 0.3}, "one_of_its_routes": "CoCp(CO)2(g) → Co(s) + CCHCHCC* + 2 CO(g) + 3/2 H2(g)", "steps": [{"step": "CoCp(CO)2(g) → CoCp(CO)2*", "values": "as above"}, {"step": "CoCp(CO)2* → CoCp(CO)* + CO*", "values": "as above"}, {"step": "CoCp(CO)* → Co(Cp)* + CO*", "values": "as above"}, {"step": "Co(Cp)* → Co(cyclo[CCHCHCHCH])* + H*", "rev-vdW-DF2": [0.32, 1.04, 2.7, 4.3, 5.5], "r²SCAN+rVV10": [0.18, 1.01, 3.0, 4.6, 5.7], "optB88-vdW": [0.46, 1.2, 0.9, 2.9, 4.3], "RPBE": [0.63, 1.37, -0.8, 1.5, 3.0], "bonds_at_the_saddle": "C–H 1.55 Å", "log10_prefactor": 13.5}, {"step": "Co(cyclo[CCHCHCHCH])* → Co* + cyclo[CCHCHCHCH]*", "rev-vdW-DF2": [0.59, 0.78, 5.4, 6.8, 7.7], "r²SCAN+rVV10": [1.8, 3.8, 5.2], "optB88-vdW": [0.52, 0.71, 6.2, 7.4, 8.3], "RPBE": [0.69, 0.83, 4.8, 6.3, 7.4], "bonds_at_the_saddle": "Co–C 2.81 Å", "log10_prefactor": 13.6}, {"step": "cyclo[CCHCHCHCH]* → cyclo[CCCHCHCH]* + H*", "rev-vdW-DF2": [-0.44, 0.43, 9.9, 10.5, 10.9], "r²SCAN+rVV10": [-0.65, 0.28, 11.4, 11.8, 12.0], "optB88-vdW": [-0.42, 0.46, 9.5, 10.2, 10.7], "RPBE": [-0.54, 0.31, 11.1, 11.5, 11.8], "bonds_at_the_saddle": "C–H 1.50 Å", "log10_prefactor": 14.3}, {"step": "cyclo[CCCHCHCH]* → CCHCHCHC*", "rev-vdW-DF2": [-1.17, 0.49, 8.0, 8.8, 9.5], "r²SCAN+rVV10": [-1.2, 0.56, 7.2, 8.2, 8.9], "optB88-vdW": [0.48, 8.1, 8.9, 9.5], "RPBE": [-1.21, 0.55, 7.4, 8.3, 9.0], "bonds_at_the_saddle": "C–C 2.10 Å", "log10_prefactor": 13.2}, {"step": "CCHCHCHC* → CCHCHCC* + H*", "rev-vdW-DF2": [0.36, 1.83, -4.7, -1.6, 0.6], "r²SCAN+rVV10": [0.25, 1.78, -4.2, -1.1, 1.0], "optB88-vdW": [0.44, 1.93, -5.7, -2.4, -0.1], "RPBE": [0.56, 2.08, -7.3, -3.7, -1.2], "bonds_at_the_saddle": "C–H 1.55 Å", "log10_prefactor": 14.5}, {"step": "CO* → CO(g)", "times": "2", "values": "as above"}, {"step": "2 H* → H2*, with no saddle by assumption", "times": "3/2", "note": "Many starts of H2* fell apart as they relaxed on the learned potential PET-MAD, so the simulation lets it split and rejoin with no saddle, beside any path that has one. DFT didn't test that.", "reaction_energy_eV": {"rev-vdW-DF2": 1.43, "r²SCAN+rVV10": 1.67, "optB88-vdW": 1.3, "RPBE": 1.2}}, {"step": "H2* → H2(g)", "times": "3/2", "rev-vdW-DF2": [0.04, 0.04, 11.6, 11.5, 11.4], "r²SCAN+rVV10": [0.04, 0.04, 11.7, 11.6, 11.5], "optB88-vdW": [0.05, 0.05, 11.5, 11.4, 11.3], "RPBE": [0.0, 0.0, 12.1, 11.9, 11.8], "log10_prefactor": 11.9}, {"step": "Co* → Co(s)", "values": "as above"}]}, "by_thermodynamics": {"about": "Each reactant's most favourable overall reaction by itself or with the film, whatever its rate, among the calculated solids and this network's gases, by rev-vdW-DF2's free energy at 300 °C.", "CoCp(CO)2": {"reaction": "4/3 CoAl(s) + CoCp(CO)2(g) → 2/3 Al2O3(s) + 7/3 Co(s) + 23/4 C(s) + 5/4 CH4(g)", "electronic energy, and free energy at 200, 300 and 400 °C with each gas at 1 bar, in eV": {"rev-vdW-DF2": [-8.32, -7.83, -7.73, -7.62], "r²SCAN+rVV10": [-9.39, -8.9, -8.8, -8.69], "optB88-vdW": [-8.74, -8.26, -8.15, -8.04], "RPBE": [-6.09, -5.61, -5.51, -5.4]}, "agreement": "The functionals agree on the sign at 300 °C, where they differ by up to 3.29 eV, or 44% of its mean size."}, "AlH(CH3)2": {"reaction": "4/9 CoAl(s) + AlH(CH3)2(g) → 2/9 Co2Al5(s) + 1/12 Al4C3(s) + 7/4 CH4(g)", "electronic energy, and free energy at 200, 300 and 400 °C with each gas at 1 bar, in eV": {"rev-vdW-DF2": [-1.83, -1.82, -1.85, -1.86], "r²SCAN+rVV10": [-1.96, -1.96, -1.98, -2.0], "optB88-vdW": [-1.71, -1.71, -1.73, -1.74], "RPBE": [-1.72, -1.72, -1.74, -1.76]}, "agreement": "The functionals agree on the sign at 300 °C, where they differ by up to 0.25 eV, or 14% of its mean size."}}, "decomposition_in_the_gas": {"method": "Single points in Gaussian bases in our DFT code, on PBE0-D3(BJ) structures, for the single steps that a search with the learned potential OrbMol-v2 found likeliest. Saddles have transition-state theory's rates, and bonds that break without one a ceiling, from rejoining at every collision. The rates are for 10 Pa of the vapour in 100 Pa of N2, and are forward ones alone, so less is lost where the products rejoin. Surfaces, chains and routes of several steps aren't counted, and can be far faster. Against 5 measured rates of silanes' and aluminium alkyls' eliminations at high pressure, the rates were off by a mean factor of 18.1 in ωB97M-V, 19.8 in PBE0-D3(BJ) and 86.0 in r²SCAN-D4. As free-energy barriers, in ωB97M-V, 8 differences between them of over 0.2 eV (0.68 on average) were 29% off, and 100% had the right sign. So ωB97M-V missed our pass mark (tenfold, with differences under 50% off and 85% right in sign). No transition metal's rate was checked, nor the slowing at low pressure. These rates aren't in the simulation.", "CoCp(CO)2": {"fastest_at_400_°C": "CoCp(CO)2 → CoCp(CO) + CO", "doubts": ["Some of these results are doubtful; see the notes after them."], "log10 of a ceiling on the calculated channels' forward rate per second at 200, 300 and 400 °C": {"ωB97M-V": [4.1, 5.4, 6.0], "PBE0-D3(BJ)": [2.8, 4.5, 5.5], "r²SCAN-D4": [-2.6, 1.0, 3.4], "ωB97M(2)": [-14.5, -8.8, -4.8], "CCSD(T)": [-1.1, 2.2, 4.2]}, "notes_on_the_results": {"doubts": ["The fastest channel, CoCp(CO)2 → CoCp(CO) + CO, needs a change of spin, so its real rate may be lower by many powers of ten.", "ωB97M-V's energy of CoCp(CO)2 → CoCp(CO) + CO is 66 kJ/mol below CCSD(T)'s 187 (both electronic), so the main value is unsure.", "The energy of CoCp(CO)2 → CoCp(CO) + CO by ωB97M(2) lies 108 kJ/mol outside the other functionals' 121 to 201 (all electronic). Either side may be wrong."]}}, "AlH(CH3)2": {"fastest_at_400_°C": "AlH(CH3)2 → AlH(CH3) + CH3", "log10 of a ceiling on the calculated channels' forward rate per second at 200, 300 and 400 °C": {"ωB97M-V": [-20.9, -14.0, -9.5], "PBE0-D3(BJ)": [-19.9, -12.5, -7.8], "r²SCAN-D4": [-18.8, -11.5, -6.9], "ωB97M(2)": [-21.1, -13.9, -9.3], "CCSD(T)": [-20.2, -13.2, -8.7]}, "notes_on_the_results": {"doubts": ["The splitting of Al2H2(CH3)4 or Al3H3(CH3)6 isn't counted as decomposition. In ωB97M-V, under 0.1% of the formula units in 10 Pa are single AlH(CH3)2 at 100 °C, and 99.9% at 400 °C. The total lacks their reactions with each other, and the oligomers' own channels."]}}}}, "simulated_growth": {"about": "Simulated every 25 °C. Growth is the metal's atoms a nm² in the last cycle, and counts from 0.15. It's unlimited, as in chemical vapour deposition, if it's over 30 or if a dose of the precursor by itself still deposits over a quarter as much after 200 to 1,900 s of it, on the shared steps, which lack any traps or routes that this cycle's add. That deposit may then still be changing, by tenfold or more. What one reactant deposits otherwise is named at about that share, and etching is a net loss of the metal. Such rates assume an endless supply of gas. Self-limited growth needn't be saturated, since the cycle may clear the residues that stop a reactant by itself. A window is where growth is self-limited, the metal's share of the deposit is within 9 at.% of the film's, the precursor doesn't go on depositing with its residues, and no foreign solid is named. One is named only if it's favoured at the end of every dose (in unlimited growth, of the precursor's), among the elements and the incomplete set of compounds, nearly all binary, that were calculated. The face also has to hold over one atom a nm² of each of its foreign elements, even if only in whole ligands, so a solid may be favoured within a window too. Of several, the one that gains most for each of its atoms is named, though another may be more stable. All four functionals put every checked deposition from a halide, a carbonyl or RuO4 too far uphill, by about half of its enthalpy's mean size, so a lack of growth, or etching, may be false even where they agree.", "doubt": "The precursor's carbon has no sink in the model's main runs, so any that stays shuts the face, and limits the growth by assumption. A lack of deposition by the precursor alone, or a window's upper end, is therefore no sign that it's stable. In the other limit, if its carbon can also become graphite with no barrier, which may be too easy, the precursor alone first goes on depositing at 350 °C in rev-vdW-DF2. Only bare C atoms and chains become graphite, so any other fragments can jam the face, and delay that by over 100 K.", "rev-vdW-DF2": {"outcomes": {"50 to 650 °C": "no growth of CoAl, with solid C favoured"}, "°C": [100, 150, 200, 250, 300, 350, 400], "Co in a cycle": [0, 0, 0, 0, 0, 0, 0], "Al in a cycle": [0, 0.12, 0.006, 0, 0.016, 0.022, 0.022], "Co from the precursor alone, with no sink for its carbon": [0, 0, 0, 0, 0, 0, 0], "Co from the precursor alone, if its residues can form solids, and its carbon graphite, with no barrier": [0, 0, 0, 0, 0, 0.34, 4.4], "still_changing_in_the_last_cycle": "150 to 200, 325 to 425 and 475 to 500 °C", "C left in broken ligands by its first dose": [12, 12, 15, 22, 22, 22, 22], "at_400_°C_where_the_cycles_give_no_growth": {"left_on_each_nm2": {"Al*": 14, "Al(CH3)*": 8.8, "CCHCHCC*": 4.4, "CCC*": 0.62}}}, "r²SCAN+rVV10": {"°C": [100, 150, 200, 250, 300, 350, 400], "Co in a cycle": [0, 0, 0, 0, 0, 0, 0], "Al in a cycle": [0, 0, 0.26, 0.069, 0.015, 0.023], "Co from the precursor alone, with no sink for its carbon": [0, 0, 0, 0, 0, 0, 0], "Co from the precursor alone, if its residues can form solids, and its carbon graphite, with no barrier": [0, 0, 0, 0, 0, 4.4, 4.5], "still_changing_in_the_last_cycle": "225, 275 to 300 and 400 to 575 °C", "C left in broken ligands by its first dose": [12, 11, 12, 15, 22, 22, 22], "at_400_°C_where_the_cycles_give_no_growth": {"left_on_each_nm2": {"Al*": 14, "Al(CH3)*": 8.8, "CCHCHCC*": 4.4, "CCC*": 0.28}}}, "optB88-vdW": {"outcomes": {"50 to 650 °C": "no growth of CoAl, with solid C favoured"}, "°C": [100, 150, 200, 250, 300, 350, 400], "Co in a cycle": [0, 0, 0, 0, 0, 0, 0], "Al in a cycle": [0, 0.019, 0.041, 0.0073, 0.02, 0.018, 0.029], "Co from the precursor alone, with no sink for its carbon": [0.0071, 0, 0, 0, 0, 0, 0], "Co from the precursor alone, if its residues can form solids, and its carbon graphite, with no barrier": [0.0071, 0, 0, 0, 0, 0, 4.1], "still_changing_in_the_last_cycle": "125, 200 to 225, 325 and 425 to 575 °C", "C left in broken ligands by its first dose": [7.4, 7.3, 19, 22, 22, 22, 22], "at_400_°C_where_the_cycles_give_no_growth": {"left_on_each_nm2": {"Al*": 14, "Al(CH3)*": 8.8, "CCHCHCC*": 4.4, "CCC*": 0.39}}}, "RPBE": {"outcomes": {"50 to 650 °C": "no growth of CoAl, with solid C favoured"}, "°C": [100, 150, 200, 250, 300, 350, 400], "Co in a cycle": [0, 0, 0, 0.011, 0, 0, 0], "Al in a cycle": [0, 0, 0, 0.024, 0, 0, 0], "Co from the precursor alone, with no sink for its carbon": [0, 0.015, 0, 0, 0, 0, 0], "Co from the precursor alone, if its residues can form solids, and its carbon graphite, with no barrier": [0, 0.015, 0, 0, 0, 0.048, 0.54], "still_changing_in_the_last_cycle": "175, 250 and 625 °C", "C left in broken ligands by its first dose": [0, 0.24, 8.0, 14, 14, 14, 14], "at_400_°C_where_the_cycles_give_no_growth": {"left_on_each_nm2": {"Al(CH3)*": 6.9, "Al*": 6.2, "CCHCHCC*": 2.6, "CCC*": 2.2}, "most_limiting_step": "None was confirmed. Making Al(CH3)* → Al* + CH3* ten times faster both ways raises the growth a few cycles later from 2.5e-07 to 5.3e-07, the most of 1 tried that pile up no residue, but that gain fades. Over the last 20 of 200 more cycles the mean growth is 7.9e-08 with that haste, and 7.1e-08 without. No other step was followed so long."}}, "rev-vdW-DF2, if every adsorbate crowds every other": {"50 to 300 °C": "no growth of CoAl, with solid C favoured", "325 to 425 °C": "no growth of CoAl, with solid C favoured; the co-reactant by itself, from the clean face, goes on depositing its own metal", "450 to 600 °C": "the cycles deposit an excess of the co-reactant's metal, with solid C favoured; the co-reactant by itself, from the clean face, goes on depositing its own metal", "625 to 650 °C": "no growth of CoAl, with solid C favoured; the co-reactant by itself, from the clean face, goes on depositing its own metal"}}, "one_simulated_cycle": {"about": "Cycle 100 of rev-vdW-DF2's simulation at 400 °C, on each nm². Only the largest amounts are given.", "doses": [{"dose": "CoCp(CO)2", "gases_given_off_less_taken_up": {}, "left_after_its_purge": {"Al*": 14, "Al(CH3)*": 8.8, "CCHCHCC*": 4.4, "CCC*": 0.62}, "change_in_solids": {}}, {"dose": "AlH(CH3)2", "gases_given_off_less_taken_up": {"CH3(g)": 0.039, "AlH(CH3)2(g)": -0.022, "H2(g)": 0.016}, "left_after_its_purge": {"Al*": 14, "Al(CH3)*": 8.8, "CCHCHCC*": 4.4, "CCC*": 0.62}, "change_in_solids": {}}]}, "simulated_window_up_to_400_°C": {"rev-vdW-DF2": "none", "r²SCAN+rVV10": "none", "optB88-vdW": "none", "RPBE": "none", "agreement": "No functional has one.", "rev-vdW-DF2, if every adsorbate crowds every other": "none"}}